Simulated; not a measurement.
{"formula": "Mg3Ni", "space_group": "P4_2/mnm", "property": "optical response and colour of a metal", "method": {"name": "r²SCAN", "program": "dft", "known_error": "In our tests on 21 metals, its reflectance near 633 nm missed the measured one by 4 percentage points in the median, but by 19 to 28 in copper, TiN and AuAl₂, and in an earlier test by 38 in VN."}, "notes": ["The spectrum is that of independent particles, without local fields or spin–orbit coupling. The free electrons' damping isn't calculated, but taken as 0.1 eV. The transitions between bands are smeared by 0.1 eV, and their lifetimes, which would smooth peaks and dips, are left out.", "A reflectance is a flat surface's at normal incidence, and the colour is that of its mirror reflection in daylight. They and ε are means over polarisations. The film is free-standing and has that mean ε, and the sunlight is AM1.5G. The sphere is far smaller than the wavelength, and a value for a range is a mean over photon energy. The dip is the lowest clear local minimum from 390 to 750 nm, and its place is only rough.", "The lowest plasmon is taken as the first energy at which ε₁ rises through zero with an ε₂ under 2, or under 5 if that zero is sharp. The strongest peak of energy loss can lie far higher. Over 8 eV ε₁ often grazes zero, so the plasmon can be many eV wide, and another zero could have counted. Its energy hasn't been tested against measurement."], "values": {"unscreened_plasma_energy_of_free_electrons_eV": 4.18, "least_unscreened_plasma_energy_over_polarisations_eV": 3.84, "polarisation_of_plasmon_and_onset": "across c", "lowest_plasmon_eV": 11.19, "interband_onset_eV": null, "reflectance_percent": {"450 nm": 66, "550 nm": 59, "633 nm": 57, "650 nm": 57}, "permittivity_at_633_nm": {"ε1": -4.0, "ε2": 18}, "dip_in_reflectance": {"wavelength_nm": 630, "reflectance_percent": 57}, "interband_ε2": {"0.5 eV": 99, "0.75 eV": 56, "1 eV": 24, "1.25 eV": 17, "1.5 eV": 18, "2 eV": 18, "3 eV": 11, "5 eV": 2.4}, "plasmonic_quality_−ε1/ε2_at_633_nm": 0.22, "colour_CIELAB": {"L*": 81, "a*": 1, "b*": -6, "C*": 6}, "sunlight_absorbed_by_an_opaque_piece_percent": 33, "daylight_through_a_10_nm_film_percent": 23, "width_of_hyperbolic_range_eV": 0.0, "absorption_of_a_small_sphere_in_water_um2_per_um3": {"400 to 700 nm": 15, "700 to 1350 nm": 6.1}, "mean_interband_ε2_from_800_to_2500_nm": 36}, "structure": {"cell": {"a": 6.688, "c": 6.995}, "sites": [["Mg", "4c", 0, 0.5, 0], ["Mg", "8j", 0.1658, 0.1658, 0.2473], ["Ni", "4f", 0.3738, 0.3738, 0]], "relaxed_in": "r²SCAN", "starting_structure": "a calculated one from the Alexandria database"}, "ground_state": {"method": "r²SCAN", "program": "dft", "energy_above_hull_meV_per_atom": 36, "magnetic_order": "none"}, "notes_on_the_results": {"notes": ["The free electrons' plasma energy is 4.18 eV (4.3 across c and 3.8 along c). The plasmon is given for light polarised across c, where the crystal conducts best. With the transitions between bands, the lowest plasmon lies at 11.19 eV, where that polarisation's ε₁ rises through zero and ε₂, with the free electrons' part, is 0.42.", "For light polarised across c, the ε₂ of the transitions between bands is already over 1 at 0.3 eV, the lowest energy that is looked at, so no onset is given. A clear window, in which it stays under 1 just above the plasmon, is looked for only where the plasmon lies under 5 eV.", "The absorption of a small sphere of it in water has no strong, clear peak between 0.5 and 5 eV, but rises to 219 μm² per μm³ by 5 eV. The sphere's plasmon needs ε₁ near −3.5 and a small ε₂."]}, "run_times": {"this_property": ["r²SCAN single point with independent-particle optics (16 atoms, 200 k-points, 100-point k-mesh for the optics, 208 bands, k·p interpolation between the k-points): 1.9 min on 4 vCPUs (AMD EPYC)."]}}